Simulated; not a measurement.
{"formula": "SrBiSbO6", "space_group": "P-31c", "property": "Seebeck coefficient against doping and temperature", "of": {"carriers": "holes"}, "method": {"name": "Boltzmann equation at a constant relaxation time, on r²SCAN's bands with spin–orbit coupling", "program": "The DFT code and BoltzTraP2 26.3.1", "known_error": "In our only tests with gaps over 1 eV in r²SCAN, on three oxides and TiCoSb, whose gaps reach 2.2 eV, it fell short of all 14 measured coefficients, typically by a third. Our checks add no k-points between the lines that a note describes, so a value can occasionally be off by several times what they show, above all where many bands cross near an edge, as in a supercell."}, "notes": ["Each mass is that of one parabolic band with as many holes and the same conductivity or Seebeck coefficient.", "The values without an axis are for grains of all orientations side by side.", "While one sign of carrier conducts, the coefficient depends on how the relaxation time changes with energy, and not on its length. The second set of values has scattering in proportion to the density of states, which in doped crystals missed measurements by more, nearly always falling short, and sometimes had the wrong sign.", "Doping only moves the Fermi level in the static crystal's bands, which is crude at 10²¹ per cm³. Phonon drag and polarons are left out, and whether the crystal can be so doped or so heated isn't calculated.", "The remaining notes are on the crystal's structure and ground state.", "The gap in r²SCAN is typically 20 to 30% too narrow, by our tests."], "caution": "Some of these results are doubtful; see the notes after them.", "values": {"net_doping_per_cm3": [1e+18, 1e+19, 1e+20, 1e+21], "seebeck_coefficient_microvolt_per_K": {"300 K": [745, 547, 349, 158], "600 K": [825, 626, 428, 232], "900 K": [868, 670, 472, 274]}, "seebeck_coefficient_with_scattering_by_density_of_states_microvolt_per_K": {"300 K": [698, 500, 301, 104], "600 K": [776, 578, 379, 183], "900 K": [831, 632, 434, 238]}, "seebeck_coefficient_by_axis_microvolt_per_K": {"a": {"300 K": [746, 548, 350, 157], "600 K": [829, 631, 433, 238], "900 K": [877, 679, 481, 284]}, "c": {"300 K": [744, 546, 348, 158], "600 K": [820, 622, 424, null], "900 K": [null, null, null, null]}}, "conductivity_over_relaxation_time_1e18_per_ohm_m_s": {"300 K": [0.0053, 0.053, 0.52, 4.6], "600 K": [0.0029, 0.029, 0.29, 2.6], "900 K": [0.0019, 0.019, 0.19, 1.8]}, "conductivity_over_relaxation_time_by_axis_1e18_per_ohm_m_s": {"a": {"300 K": [0.0038, 0.038, 0.37, 3.3], "600 K": [0.0021, 0.021, 0.21, 1.9], "900 K": [0.0014, 0.014, 0.14, 1.4]}, "c": {"300 K": [0.0084, 0.084, 0.83, 7.3], "600 K": [0.0045, 0.045, 0.45, null], "900 K": [null, null, null, null]}}, "fermi_level_below_the_valence_band_top_eV": {"300 K": [-0.17, -0.11, -0.05, 0.02], "600 K": [-0.4, -0.28, -0.16, -0.04], "900 K": [-0.66, -0.48, -0.3, -0.12]}, "conductivity_mass_in_electron_masses": {"300 K": [5.3, 5.3, 5.4, 6.1], "600 K": [9.7, 9.7, 9.8, 11], "900 K": [15, 15, 15, 15]}, "seebeck_mass_in_electron_masses": {"300 K": [7.0, 7.0, 7.0, 6.6], "600 K": [6.5, 6.5, 6.5, 6.3], "900 K": [6.1, 6.1, 6.1, 5.9]}, "highest_power_factor_over_relaxation_time_1e10_W_per_m_K2_s": {"300 K": 12, "600 K": 14, "900 K": 14}, "doping_at_that_power_factor_per_cm3": {"300 K": 7e+20, "600 K": 1e+21, "900 K": 1e+21}, "seebeck_coefficient_at_that_power_factor_microvolt_per_K": {"300 K": 182, "600 K": 232, "900 K": 274}, "gap_of_these_bands_eV": 2.33}, "structure": {"cell": {"a": 5.435, "c": 10.744}, "sites": [["Sr", "2b", 0, 0, 0], ["Bi", "2c", "1/3", "2/3", 0.25], ["Sb", "2d", "2/3", "1/3", 0.25], ["O", "12i", 0.0151, 0.3814, 0.6445]], "relaxed_in": "r²SCAN", "starting_structure": "a calculated one from the Alexandria database"}, "ground_state": {"method": "r²SCAN", "program": "dft", "energy_above_hull_meV_per_atom": 14, "magnetic_order": "none"}, "notes_on_the_results": {"notes": ["The holes are so heavy that they may hop rather than move in bands, which the calculation assumes.", "The bands have a gap of 2.33 eV, against a gap of 2.30 eV without spin–orbit coupling.", "Within 0.3 eV of their top, the valence bands have maxima at a point near k = (0.33, 0.33, 0.44) (2 valleys), at L (3 valleys, 0.09 eV lower), at a point near k = (0.67, −0.33, 0.03) (2 valleys, 0.12 eV lower), at a point near k = (0.33, −0.17, 0.06) (6 valleys, 0.15 eV lower) and further off at other points. Here k is in the reciprocal axes of the conventional cell. Valleys with a barrier of under 15 meV between them count as one. Where two bands cross, the interpolation can make the crossing look like a valley.", "The sums count the calculated bands' states within 1.2 eV of the band edges, with BoltzTraP2's limit on the Fermi function's argument (fd._FD_XMAX) set to 60. For the second set, our script finds the mean squared velocity at each energy in bins of 0.005 meV, on up to eight randomly shifted k-meshes.", "BoltzTraP2 interpolated the bands from 109 k-points that symmetry leaves distinct, and misses further points near the edges by about 3 meV. The crystal's lattice planes lie up to 10.7 Å apart, so each k-point near a band edge was put on a line of 16 across the zone, at right angles to those planes. As a check, the sums were repeated with lines of half as many, and with a Fourier series that is smoother from one line to the next, each time with other random shifts. That changes the given tables of Seebeck coefficients and conductivities by 5% or less, with a coefficient's size taken as at least 86 μV/K and at most 500. Any that it changes by over 5%, or doesn't give, is null, as is an axis's coefficient wherever its conductivity is. So is any mass or power factor that rests on one, or itself changes by over 10%, or whose best doping isn't settled.", "The highest power factor is sought among the dopings of 10¹⁷ to 10²¹ per cm³ that give the coefficient the carriers' own sign, and leave the Fermi level within 0.5 eV of the gap. At 600 and 900 K it is still rising at one of those limits."]}, "run_times": {"this_property": ["r²SCAN+SOC single point with band energies, 2 runs (18 atoms, 48 k-points): 14 s (bands at 28 k-points) and 18 s (bands at 47 k-points) on 16 vCPUs (AMD EPYC).", "r²SCAN+SOC single point with band energies (18 atoms, 48 k-points, bands at 80 k-points): 67 s on 16 vCPUs (Intel Xeon).", "BoltzTraP2, band interpolation and Boltzmann transport, 3 runs (18 atoms, 22 bands): from 17 s (57 irreducible k-points) to 21 s (109 irreducible k-points) on 4 vCPUs (AMD EPYC), summing to 56 s.", "BoltzTraP2, band interpolation and search for valleys (18 atoms, 22 bands, 35 irreducible k-points): 2 s on 4 vCPUs (AMD EPYC).", "Together these used 30 vCPU-minutes."]}}